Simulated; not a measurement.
{"formula": "LiCo2P3O10", "space_group": "P2_1/m", "property": "refractive index and optical absorption", "method": {"name": "r²SCAN+U by independent particles, moved to HSE06's gap, without excitons, local fields, phonons or spin–orbit coupling", "program": "dft", "known_error": "We have no test on magnets, and in our tests on 54 other crystals with direct gaps over 1.2 eV, it missed the refractive index measured below the gap by 3% on average."}, "notes": ["In a magnet one shift for all transitions is crude, and those within an ion's own shell, which colour many such crystals, are missing.", "The onsets share the error of HSE06's gap. In our tests on 44 magnetic insulators of 3d metals, HSE06 missed the measured gap, mostly an edge of absorption, by 0.7 eV on average, and was usually too wide.", "The remaining notes are on the crystal's structure and ground state.", "In our tests on oxides, the gap in r²SCAN with a U missed measured ones by 0.5 eV on average, and was about as often too wide as too narrow.", "r²SCAN+U can choose the wrong magnetic order, or give one to a crystal that really has none."], "values": {"refractive_index_at_long_wavelengths": 1.68, "electronic_permittivity": 2.81, "refractive_index_at_589_nm": 1.69, "refractive_index_at_589_nm_by_polarisation": {"along a": 1.68, "perpendicular to the ab plane": 1.69, "along b": 1.71}, "birefringence_at_long_wavelengths": 0.023, "birefringence_at_589_nm": 0.025, "abbe_number": 66, "onset_of_direct_absorption_at_1_per_μm_eV": 4.98, "onset_above_band_gap_eV": 0.3, "onset_of_direct_absorption_at_10_per_μm_eV": 7.16, "direct_absorption_at_589_nm_per_μm": 0, "efficiency_of_an_ideal_solar_cell_0.5_μm_thick_by_direct_absorption_percent": 0.0}, "structure": {"cell": {"a": 4.595, "b": 8.486, "c": 9.008, "beta": 97.86}, "sites": [["Li", "2a", 0, 0, 0], ["Co", "4f", 0.0368, 0.0692, 0.3356], ["P", "2e", 0.3302, 0.25, 0.8226], ["P", "2e", 0.4593, 0.25, 0.1428], ["P", "2e", 0.6041, 0.25, 0.5376], ["O", "2e", 0.2997, 0.25, 0.447], ["O", "2e", 0.5534, 0.25, 0.975], ["O", "2e", 0.5645, 0.25, 0.7112], ["O", "2e", 0.7589, 0.25, 0.239], ["O", "4f", 0.158, 0.0997, 0.8142], ["O", "4f", 0.2252, 0.5995, 0.4834], ["O", "4f", 0.2838, 0.1005, 0.1562]], "relaxed_in": "r²SCAN+U (U = 2.3 eV on Co)", "starting_structure": "a measured one from the Crystallography Open Database"}, "ground_state": {"method": "r²SCAN+U", "program": "dft", "energy_above_hull_meV_per_atom": 0, "magnetic_order": "antiferromagnetic"}, "notes_on_the_results": {"notes": ["Every transition is moved up by 1.12 eV, which makes the least direct gap 4.69 eV, as in HSE06. That is also its band gap, to within 0.02 eV.", "The transition across r²SCAN+U's least direct gap is forbidden or nearly so: its Kane energy 2|p|²/m is under 0.01 eV. No transition at that point up to 3.0 eV higher has a mean Kane energy of 1 eV.", "Some polarisation reaches 1 per μm at 4.94 eV, and each has done so by 5.12 eV. But they don't all reach it at once until 5.72 eV."]}, "run_times": {"this_property": ["HSE06 single point with band energies (64 atoms, 8 k-points, bands at 5 k-points, spin-polarised): 1.8 min on 32 vCPUs (AMD EPYC).", "r²SCAN+U single point with independent-particle optics, 2 runs (64 atoms, 60 k-points, spin-polarised): 5.9 min (1 k-point for the optics, 140 empty bands) and 95 min (203 empty bands) on 16 vCPUs (AMD EPYC).", "Together these used 28 vCPU-hours."]}}